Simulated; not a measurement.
{"formula": "Fe2Pd8Sb", "space_group": "C2/m", "property": "magnetocrystalline anisotropy and orbital moments", "method": {"name": "r²SCAN with spin–orbit coupling, in the projected form, by second variation, summed by tetrahedra", "program": "dft", "known_error": "On 20 ferromagnetic metals in our tests, given their measured structures and orders, it had the measured easy direction for 16 and the anisotropy constant within a factor of two for 10, but another order can reverse its sign. r²SCAN has no unique form for spins that can tilt. On 60 random magnets with small cells, in the DFT code but with smearing, older PAW data and coarser k-meshes, the spin–orbit part in its multicollinear form, which we trust less, differed from the projected form's by a median of 21%, and had the other sign for 6. In the projected form, second variation came within 10% of self-consistent runs for 56 of the 58 of those that had both."}, "notes": ["The anisotropy field is 2K/M, the magnetic hardness is √(K/μ₀M²), and the bound on the energy product is for a coercivity as large as that field.", "The anisotropy is for 0 K, and includes the dipolar energy. We haven't tested the orbital moments against measurements.", "An element's sites are numbered as they come in the structure.", "The remaining notes are on the crystal's structure and ground state.", "r²SCAN puts the magnetic metals Cr, Fe and Co too low in energy beside many of their compounds, so one that has been made can seem unstable, most of all where that element is among its competing phases.", "r²SCAN can give a metal moments that are too large, or that the real one lacks, and can choose the wrong order."], "structure": {"cell": {"a": 13.874, "b": 4.041, "c": 6.157, "beta": 106.01}, "sites": [["Fe", "4i", 0.2795, 0, 0.3483], ["Pd", "4i", 0.1002, 0, 0.4665], ["Pd", "4i", 0.1803, 0, 0.9244], ["Pd", "4i", 0.3446, 0, 0.7786], ["Pd", "4i", 0.4563, 0, 0.2644], ["Sb", "2a", 0, 0, 0]], "relaxed_in": "r²SCAN", "starting_structure": "a calculated one from the Alexandria database"}, "values": {"anisotropy_constant_MJ_per_m3": 0.27, "anisotropy_energy_meV_per_magnetic_atom": 0.14, "easy_axis": "b", "hard_axis": "[1 0 0.69]", "direction_is_clear_of_the_k_point_error": true, "anisotropy_field_T": 1.2, "magnetic_hardness_parameter": 1.01, "bound_on_the_energy_product_kJ_per_m3": 66, "spin_magnetisation_T": 0.58, "orbital_moments_μB": {"spins along b": {"Fe": 0.054, "Pd1": 0.021, "Pd2": 0.02, "Pd3": 0.029, "Pd4": 0.013}, "spins along [−0.01 0 1]": {"Fe": 0.054, "Pd1": 0.026, "Pd2": 0.02, "Pd3": 0.026, "Pd4": 0.011}}}, "ground_state": {"method": "r²SCAN", "program": "dft", "energy_above_hull_meV_per_atom": 24, "magnetic_order": "ferromagnetic"}, "notes_on_the_results": {"notes": ["Spin–orbit coupling is added to the collinear state by second variation. In r²SCAN the spin moments within atomic spheres are Fe 3.50, Pd1 0.20, Pd2 0.18, Pd3 0.26, Pd4 0.11 μB.", "The easiest direction is b. Spins along [−0.01 0 1] cost 0.139 meV per magnetic atom more, and along [1 0 0.69], the hardest, 0.325. The barrier between the first two is K = 0.269 MJ/m³, to within about 0.045 from the k-points and how they are summed.", "In meV per magnetic atom, the energy along [−0.01 0 1] less that along b is made of +0.129 from spin–orbit coupling in second variation with smearing, +0.000 from removing the smearing and +0.011 from the dipolar fields between the atoms (without a sample's shape). Half the change in each element's spin–orbit energy is Fe +0.040, Pd +0.096, Sb −0.006. That splits what two elements cause together equally between them, and would add up to the first part if second order were exact.", "Orbital moments are means over a site's atoms, projected on orthogonalised (Löwdin) atomic orbitals, in second variation, and positive where parallel to the atom's spin.", "The dipolar part is summed over the spin density of the run without spin–orbit coupling. It leaves out each atom's field on itself, taking an atom to be all the points that lie nearest to it.", "In its projected form, r²SCAN sees the spin density only along the direction that is being tested, so a tilt of the spins away from that direction has no exchange field.", "The finest k-mesh has 1,944 points. The directions' energies are summed on it by tetrahedra, which have no smearing but converge more slowly with the k-mesh. The density, the spin and orbital moments and the elements' shares have a Gaussian smearing of 0.1 eV. The PAW data and the cutoff, of 561 eV, are the defaults of the DFT code."]}, "run_times": {"this_property": ["r²SCAN single point (11 atoms, 243 k-points, spin-polarised): 44 s on 8 vCPUs (Intel Xeon).", "NumPy and SciPy, dipolar sum over the spin density: 6 s on 8 vCPUs (Intel Xeon).", "r²SCAN single point with force-theorem magnetic anisotropy, continued from the converged state (11 atoms, 243 k-points, 1,944-point k-mesh for the non-self-consistent bands, spin-polarised): 5.0 min on 8 vCPUs (Intel Xeon).", "Together these used 47 vCPU-minutes."]}}